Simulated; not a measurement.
{"formula": "CdZnTe2", "space_group": "R3m", "property": "point defect", "of": {"defect": "Li on Cd's site"}, "method": {"name": "r²SCAN+rVV10 supercell at one k-point, searched from several starting structures in PBEsol, corrected for its size, and set against HSE06's band edges", "program": "VASP 6.6.1, with our DFT code for the band edges and the permittivity, and pydefect 0.10.1 for the correction", "known_error": "Twenty-four acceptors' levels were 0.26 eV from measured ones on average, and mostly too deep; formation energies were 0.5 eV off for Schottky and Frenkel pairs, nearly all in halides, and a like calculation of neutral oxygen vacancies was 0.8 eV off."}, "notes": ["Charges from +1 to −1 were calculated, in a supercell of 48 atoms whose images lie 11.8 Å apart. There, at one mean-value k-point, away from Γ, VASP relaxed eight defect structures with PBEsol, and then, with r²SCAN+rVV10, the best at each charge that the defect held. A relaxation stops, often at its first step in the second functional, once it is predicted to gain under 4 meV more in the first or 8 meV in the second, and that gain is counted. One that runs out of steps may have up to 50 meV left. The size correction (after Kumagai and Oba) uses a static permittivity of 10.5 to 10.7 by axis.", "Only the nearest neighbours are listed, so longer bonds may be left out.", "The remaining notes are on the crystal's structure and ground state.", "The gap in r²SCAN+rVV10 is typically 20 to 30% too narrow, by our tests.", "With spin–orbit coupling a gap in r²SCAN+rVV10 is usually too narrow, so it needn't be nearer the real one than the gap without."], "structure": {"cell": {"a": 4.446, "c": 21.933}, "sites": [["Cd", "3a", 0, 0, 0], ["Zn", "3a", 0, 0, 0.4977], ["Te", "3a", 0, 0, 0.128], ["Te", "3a", 0, 0, 0.6176]], "relaxed_in": "r²SCAN+rVV10", "starting_structure": "a calculated one from the Alexandria database"}, "values": {"host_band_gap_eV": 1.69, "stable_charges": [0, -1], "transition_levels": [{"charges": "0/-1", "above_valence_band_eV": 0.06, "below_conduction_band_eV": 1.62, "kind": "shallow acceptor"}], "formation_energy_with_fermi_level_at_valence_band_top_eV": {"0": 0.77, "-1": 0.84}, "formation_energy_with_fermi_level_in_mid_gap_eV": -0.01, "growth_for_these_energies": {"favours_the_defect": "most", "chemical_potentials_from_elements_at_0_K_eV": {"Li": -1.77, "Cd": -1.03}, "in_equilibrium_with": ["the phases into which the crystal would decompose, in its place", "elemental Te", "solid CdTe from the Materials Project", "solid Li₂Te from the Materials Project"]}}, "ground_state": {"method": "r²SCAN+rVV10", "program": "our DFT code", "energy_above_hull_meV_per_atom": 21, "magnetic_order": "none"}, "notes_on_the_results": {"notes": ["Aligned by the mean electrostatic potential, HSE06's valence-band top lies 0.23 eV below r²SCAN+rVV10's, and its conduction-band bottom 0.22 eV above r²SCAN+rVV10's, whose gap is 1.23 eV with the supercell's settings. These values leave out spin–orbit coupling, which narrows the ground state's gap by 0.27 eV. Unless it is said below, a deep level stays put while those edges move, so its depth changes by that edge's shift.", "The level (0/−1) is shallow: no deeper state of its hole was found by a search that began in PBEsol, and a hydrogen-like model with a calculated band mass of 0.53 free-electron masses binds it by roughly 0.064 eV.", "At a charge of −1, it has 4 Te at 2.66 to 2.70 Å, where Cd had 4 Te at 2.79 Å.", "These energies put the crystal 21 meV per atom above its competing phases of other formulas, which is within the functional's error, so it is taken as level with them, which narrows the chemical potentials' range or fixes them.", "With the Fermi level less than 0.85 eV below the conduction-band bottom its energy is below zero, so it would form until it had pushed the Fermi level back.", "The remaining notes are on the crystal's structure and ground state.", "Another structure of this formula, one from the Materials Project in space group I-42d, lies 18 meV per atom below the crystal."]}, "run_times": {"this_property": ["Our DFT code, r²SCAN single point, 2 runs (4 atoms): 6 s (108 k-points) and 7 s (338 k-points) on 4 vCPUs (AMD EPYC).", "Our DFT code, r²SCAN single point with band energies, 3 runs (4 atoms): from 4 s (108 k-points, bands at 3 k-points) to 15 s (196 k-points, bands at 4 k-points) on 4 vCPUs (AMD EPYC), summing to 27 s.", "Our DFT code, HSE06 single point (4 atoms, 108 k-points): 17 s on 16 vCPUs (AMD EPYC).", "Our DFT code, r²SCAN DFPT Γ-point phonons, permittivity and Born charges with their ground state (4 atoms, 196 k-points, 784-point k-mesh for the density and further k-points of its own for the field's response): 33 s on 16 vCPUs (AMD EPYC).", "pydefect, finite-size charge corrections, 7 runs: 3 to 4 s each on 4 vCPUs (AMD EPYC), summing to 22 s.", "Its runs, timed or not, include those on the perfect crystal, and any on an element, but not those behind its hull of competing phases."]}}